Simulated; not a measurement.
{"formula": "Cs2LiCo(CN)6", "space_group": "Fm-3m", "property": "infrared spectrum", "method": {"name": "r²SCAN, from the harmonic vibrations at Γ and the Born charges", "program": "dft", "known_error": "In our tests of r²SCAN on 200 measured infrared and Raman lines of 41 crystals, half of the frequencies were within 1.6% and nine in ten within 7%, soft ones worst, but no intensity was compared with a measurement."}, "notes": ["Only a few kinds of bond are examined in naming a mode's motion, so it may also stretch others.", "The lines are at their harmonic, transverse frequencies, and a negative one is imaginary. Stability away from Γ wasn't calculated. Intensities are areas, averaged over directions and for a mole of the formula as it's written. A relative one has the largest as 100, and is null where symmetry forbids the line. Only the main shares of the kinetic energy are given.", "The remaining notes are on the crystal's structure and ground state.", "The gap in r²SCAN is typically 20 to 30% too narrow, by our tests.", "r²SCAN puts the magnetic metals Cr, Fe and Co too low in energy beside many of their compounds, so this crystal's energy above the hull may be too high."], "caution": "Some of these results are doubtful; see the notes after them.", "structure": {"cell": {"a": 10.463}, "sites": [["Cs", "8c", 0.25, 0.25, 0.25], ["Li", "4a", 0, 0, 0], ["Co", "4b", 0.5, 0.5, 0.5], ["C", "24e", 0.3213, 0, 0], ["N", "24e", 0.2103, 0, 0]], "relaxed_in": "r²SCAN", "starting_structure": "a calculated one from the Materials Project"}, "values": {"infrared_active_lines": 6, "strongest_line_cm-1": 320, "its_intensity_km_per_mol": 954, "total_intensity_km_per_mol": 2315, "highest_polar_longitudinal_frequency_cm-1": 2193, "lines": [{"frequency_cm-1": -28, "symmetry": "T1g", "relative_intensity": null, "raman_active": false, "kinetic_energy": "N 77%, C 23%", "motion": "shifts CN groups"}, {"frequency_cm-1": 36, "symmetry": "T2g", "relative_intensity": null, "raman_active": true, "kinetic_energy": "Cs 100%"}, {"frequency_cm-1": 44, "symmetry": "T1u", "relative_intensity": 18, "raman_active": false, "kinetic_energy": "Cs 45%, N 22%, C 17%"}, {"frequency_cm-1": 135, "symmetry": "T2u", "relative_intensity": null, "raman_active": false, "kinetic_energy": "N 87%", "motion": "shifts CN groups"}, {"frequency_cm-1": 180, "symmetry": "T1u", "relative_intensity": 0, "raman_active": false, "kinetic_energy": "N 66%, Co 22%"}, {"frequency_cm-1": 197, "symmetry": "T2g", "relative_intensity": null, "raman_active": true, "kinetic_energy": "N 89%", "motion": "shifts CN groups"}, {"frequency_cm-1": 320, "symmetry": "T1u", "relative_intensity": 100, "raman_active": false, "kinetic_energy": "Li 87%"}, {"frequency_cm-1": 342, "symmetry": "T1g", "relative_intensity": null, "raman_active": false, "kinetic_energy": "C 77%, N 23%", "motion": "turns CN groups"}, {"frequency_cm-1": 432, "symmetry": "Eg", "relative_intensity": null, "raman_active": true, "kinetic_energy": "N 57%, C 43%", "motion": "shifts CN groups"}, {"frequency_cm-1": 442, "symmetry": "T1u", "relative_intensity": 31, "raman_active": false, "kinetic_energy": "C 53%, N 33%"}, {"frequency_cm-1": 449, "symmetry": "A1g", "relative_intensity": null, "raman_active": true, "kinetic_energy": "N 57%, C 43%", "motion": "shifts CN groups"}, {"frequency_cm-1": 465, "symmetry": "T2u", "relative_intensity": null, "raman_active": false, "kinetic_energy": "C 87%", "motion": "turns CN groups"}, {"frequency_cm-1": 511, "symmetry": "T2g", "relative_intensity": null, "raman_active": true, "kinetic_energy": "C 89%", "motion": "turns CN groups"}, {"frequency_cm-1": 588, "symmetry": "T1u", "relative_intensity": 7, "raman_active": false, "kinetic_energy": "C 48%, Co 42%"}, {"frequency_cm-1": 2189, "symmetry": "T1u", "relative_intensity": 85, "raman_active": false, "kinetic_energy": "C 56%, N 44%", "motion": "stretches C–N"}, {"frequency_cm-1": 2199, "symmetry": "Eg", "relative_intensity": null, "raman_active": true, "kinetic_energy": "C 57%, N 43%", "motion": "stretches C–N"}, {"frequency_cm-1": 2223, "symmetry": "A1g", "relative_intensity": null, "raman_active": true, "kinetic_energy": "C 57%, N 43%", "motion": "stretches C–N"}]}, "ground_state": {"method": "r²SCAN", "program": "dft", "energy_above_hull_meV_per_atom": 49, "magnetic_order": "none"}, "notes_on_the_results": {"notes": ["By symmetry, the optical modes are 2A1g + 2Eg + 3T2g, seen in Raman spectra alone; 6T1u, seen in infrared spectra alone; and 2T1g + 2T2u, seen in neither.", "The second strongest line, at 2189 cm⁻¹, is 85% as strong as the strongest, so a small error could make them change places.", "The Born charges, as means over directions and each element's atoms, are 1.28 for Cs, 1.46 for Li, −0.85 for Co, 0.35 for C and −0.87 for N. A line's dipole needn't follow from the mean Born charges, since their principal values run from 0.16 to 0.71 for C and from −1.22 to −0.70 for N. A flat surface's strongest phonon polariton, at which the permittivity is −1, lies at 342 cm⁻¹.", "The polar mode at 44 cm⁻¹ is so soft that a small error in the forces would move it far.", "The lowest vibration at Γ, at 28i cm⁻¹, is too near zero to tell whether the crystal would distort."]}, "run_times": {"this_property": ["r²SCAN DFPT Γ-point phonons, permittivity and Born charges with their ground state (16 atoms, 3×3×3 k-mesh, further k-points of its own for the field's response): 17 s on 16 vCPUs (AMD EPYC)."]}}